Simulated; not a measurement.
{"formula": "CaCrSi4O10", "space_group": "P4/ncc", "property": "electronic permittivity and Born charges", "method": {"name": "HSE06 perturbation theory, with the ions held, on the structure from r²SCAN+U (U = 1 eV on Cr), in its magnetic order", "program": "dft", "known_error": "In our tests of HSE06 on 15 magnetic insulators, beside four in which it gave no value or didn't finish, the electronic permittivity was typically 6% from the measured one, and no crystal's mean error was much over 10%, except in two compounds of Eu, whose values were 20 and 51% too high."}, "notes": ["The indices and the reflectance, at normal incidence, hold well below the gap and above the vibrations, and the polarisability is by Clausius and Mossotti's relation. A single permittivity is a mean over directions, and the single index and the reflectance follow from the mean electronic permittivity. The principal indices are listed lowest first, and the birefringence is their spread.", "Tensors have x along a and y in the plane of a and b, and a Born tensor is that of the atom at its site's listed position, with a row for each direction of the field. An element's sites are numbered in the structure's order.", "The structure's stability wasn't tested in HSE06.", "The remaining notes are on the crystal's structure and ground state.", "In our tests on oxides, the gap in r²SCAN with a U missed measured ones by 0.5 eV on average, and was about as often too wide as too narrow.", "r²SCAN+U can choose the wrong magnetic order, or give one to a crystal that really has none."], "caution": "The crystal's structure or ground state is in some doubt; see the notes after the results.", "values": {"electronic_permittivity": 2.61, "refractive_index": 1.61, "principal_refractive_indices": [1.604, 1.619, 1.619], "birefringence": 0.015, "reflectance_below_the_gap": 0.055, "electronic_polarisability_Å3_per_formula_unit": 17.2, "electronic_permittivity_tensor": [[2.62, 0, 0], [0, 2.62, 0], [0, 0, 2.57]], "born_charges_e": [{"site": "Ca", "mean": 2.45, "tensor": [[2.42, 0, 0], [0, 2.42, 0], [0, 0, 2.5]]}, {"site": "Cr", "mean": 1.97, "tensor": [[2.55, -0.07, 0], [0.07, 2.55, 0], [0, 0, 0.79]]}, {"site": "Si", "mean": 3.37, "tensor": [[3.4, -0.01, 0.01], [0.12, 3.3, 0.08], [0.03, 0.06, 3.42]]}, {"site": "O1", "mean": -1.82, "tensor": [[-1.18, -0.12, 0.4], [-0.12, -1.18, 0.4], [0.31, 0.31, -3.09]]}, {"site": "O2", "mean": -1.72, "tensor": [[-2.07, -0.41, 0.06], [-0.38, -1.68, 0.39], [0.01, 0.35, -1.41]]}, {"site": "O3", "mean": -1.85, "tensor": [[-1.34, 0.29, 0.15], [0.34, -2.93, -0.01], [0.12, -0.03, -1.28]]}]}, "structure": {"origin_choice": 2, "cell": {"a": 7.389, "c": 15.155}, "sites": [["Ca", "4b", 0.75, 0.25, 0], ["Cr", "4c", 0.25, 0.25, 0.0795], ["Si", "16g", 0.0022, 0.0781, 0.3526], ["O", "8f", 0.5428, 0.4572, 0.25], ["O", "16g", 0.0004, 0.1457, 0.0815], ["O", "16g", 0.0004, 0.2043, 0.8729]], "relaxed_in": "r²SCAN+U (U = 1 eV on Cr)", "starting_structure": "a measured one from the Crystallography Open Database"}, "ground_state": {"method": "r²SCAN+U", "program": "dft", "energy_above_hull_meV_per_atom": 24, "magnetic_order": "antiferromagnetic", "kind_of_order_is_decided_in_this_method": false}, "notes_on_the_results": {"notes": ["The remaining notes are on the crystal's structure and ground state.", "The lowest calculated mixture of competing phases rests on the fitted energy of Cr, with which that metal's compounds are usually off by 0.1 eV for each of its atoms, and seldom by over 0.3. Alloys and other metal-rich compounds of Cr are left out in r²SCAN+U, and one of them might lower the mixture.", "The magnetic order is undecided, since the lowest states are too close to rank with confidence.", "The gap depends on the order: in r²SCAN+U and on the same k-points, another state, with a net moment of 2.0 μB per formula unit, has a gap that is 0.14 eV narrower."]}, "run_times": {"this_property": ["HSE06 single point (64 atoms, 4 k-points, spin-polarised): 6.4 min on 16 vCPUs (AMD EPYC).", "HSE06 DFPT permittivity and Born charges with their ground state (64 atoms, 4 k-points, spin-polarised): 35 min on 32 vCPUs (Intel Xeon).", "Together these used 20 vCPU-hours."]}}